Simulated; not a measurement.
{"series": "Wet etching by H₂O₂, as an oxidant, with 3 further water molecules: SiF₃ bound to a dopant", "what_changes": "the group that leaves", "about": "These values are gathered from the members' own records, and the series may have further members that aren't given here. A pair of members is compared in the methods that have both. The methods disagree on it if two put it in opposite orders, each by more than any stated margin, and it's otherwise too close to tell if one is within that margin. Signs are counted likewise. A percentage is null where the mean size is within the margin. Agreement between methods doesn't show that they're right.", "quantities": [{"quantity": "the free-energy barrier at 25 °C, in kJ/mol, as the largest rise from the separate reactants, their complex or an intermediate", "methods_and_checks": ["Each cluster is a free molecule, whose name gives the bond that breaks after a dash, or as atoms 1 and 2 of its SMILES, and one step's rate isn't a film's etch rate. The functionals' values are def2-TZVPD single points by PySCF 2.15.1, in SMD water unless another continuum is named, on B3LYP-D4's structures, which a learned potential proposed, and with B3LYP-D4's vibrations. Any CCSD(T) is Psi4 1.11's DLPNO, with MP2's correction to the basis limit and ωB97M-V's solvation. The separate reactants are the cluster alone, and the etchant with its waters, each at 1 mol/L but for water, which is pure. Every method's barrier is along the path whose top is the lowest found by ωB97M-V, though it may start from a minimum beside that path, and every method's highest free energy is on that same path, which needn't be the lowest by the other methods. These calculations missed their check against measurements. ωB97M-V's barriers are 13 kJ/mol (17%) off on average for molecules in water, and order 49 of 53 clearly different pairs rightly, but its differences are about as far off as the measured ones are large. Against films' etch rates it's 27 kJ/mol (30%) off for Si, Ge and their compounds, and 44 (54%) too low for metals' oxides. It orders only 24 of 35 clear pairs of films rightly, and wrongly makes nitride faster than silica in dilute HF, and Ge slower than Si in H₂O₂.", "In our oxidations by peroxides, ωB97M-V is on average 14 kJ/mol (about 12% of the barrier) above CCSD(T) at 100 highest saddles whose O–O is over 1.7 Å, by up to 49, but on average level with it at 292 shorter ones. So a barrier with a long O–O is probably too high, and its choice between two mechanisms with unlike O–O lengths is unreliable.", "The products' complex is the lowest oxidised form that was found, which may lie further steps beyond the last saddle."], "members": [{"member": "SiF₃–SiH₃", "note": "Oxidation in several steps.", "ωB97M-V": 63.0, "PBE0-D3(BJ)": 47.7, "r²SCAN-D4": 27.5, "LC-ωPBE-D3(BJ)": 80.8, "CCSD(T)": 65.4, "ωB97M-V in C-PCM": 73.1}, {"member": "SiF₃–AsH₂", "note": "Oxidation in several steps.", "ωB97M-V": 72.9, "PBE0-D3(BJ)": 56.0, "r²SCAN-D4": 31.2, "LC-ωPBE-D3(BJ)": 85.0, "ωB97M-V in C-PCM": 75.8}, {"member": "SiF₃–SbH₂", "note": "Oxidation in several steps.", "ωB97M-V": 60.1, "PBE0-D3(BJ)": 42.9, "r²SCAN-D4": 29.0, "LC-ωPBE-D3(BJ)": 75.6, "ωB97M-V in C-PCM": 61.1}], "agreement": {"margin": 4.0, "all methods": {"on_each_member's_sign": {"agree": 3, "disagree": 0}, "on_each_pair's_order": {"agree": 0, "disagree": 0, "too_close_to_tell": 3}}, "PBE0-D3(BJ) against ωB97M-V": {"on_each_member's_sign": {"agree": 3, "disagree": 0}, "on_each_pair's_order": {"agree": 2, "disagree": 0, "too_close_to_tell": 1}, "mean_difference": -16.5, "mean_absolute_difference_as_percent_of_the_mean_size": 25.2, "mean_absolute_difference_in_changes_between_members_as_percent_of_their_mean_size": 14.8}, "r²SCAN-D4 against ωB97M-V": {"on_each_member's_sign": {"agree": 3, "disagree": 0}, "on_each_pair's_order": {"agree": 0, "disagree": 0, "too_close_to_tell": 3}, "mean_difference": -36.1, "mean_absolute_difference_as_percent_of_the_mean_size": 55.3, "mean_absolute_difference_in_changes_between_members_as_percent_of_their_mean_size": 82.8}, "LC-ωPBE-D3(BJ) against ωB97M-V": {"on_each_member's_sign": {"agree": 3, "disagree": 0}, "on_each_pair's_order": {"agree": 2, "disagree": 0, "too_close_to_tell": 1}, "mean_difference": 15.1, "mean_absolute_difference_as_percent_of_the_mean_size": 23.2, "mean_absolute_difference_in_changes_between_members_as_percent_of_their_mean_size": 44.5}, "ωB97M-V in C-PCM against ωB97M-V": {"on_each_member's_sign": {"agree": 3, "disagree": 0}, "on_each_pair's_order": {"agree": 1, "disagree": 0, "too_close_to_tell": 2}, "mean_difference": 4.67, "mean_absolute_difference_as_percent_of_the_mean_size": 7.1, "mean_absolute_difference_in_changes_between_members_as_percent_of_their_mean_size": 71.1}}}, {"quantity": "the path's highest free energy above the separate reactants at 25 °C, in kJ/mol", "methods_and_checks": ["Each cluster is a free molecule, whose name gives the bond that breaks after a dash, or as atoms 1 and 2 of its SMILES, and one step's rate isn't a film's etch rate. The functionals' values are def2-TZVPD single points by PySCF 2.15.1, in SMD water unless another continuum is named, on B3LYP-D4's structures, which a learned potential proposed, and with B3LYP-D4's vibrations. Any CCSD(T) is Psi4 1.11's DLPNO, with MP2's correction to the basis limit and ωB97M-V's solvation. The separate reactants are the cluster alone, and the etchant with its waters, each at 1 mol/L but for water, which is pure. Every method's barrier is along the path whose top is the lowest found by ωB97M-V, though it may start from a minimum beside that path, and every method's highest free energy is on that same path, which needn't be the lowest by the other methods. These calculations missed their check against measurements. ωB97M-V's barriers are 13 kJ/mol (17%) off on average for molecules in water, and order 49 of 53 clearly different pairs rightly, but its differences are about as far off as the measured ones are large. Against films' etch rates it's 27 kJ/mol (30%) off for Si, Ge and their compounds, and 44 (54%) too low for metals' oxides. It orders only 24 of 35 clear pairs of films rightly, and wrongly makes nitride faster than silica in dilute HF, and Ge slower than Si in H₂O₂.", "In our oxidations by peroxides, ωB97M-V is on average 14 kJ/mol (about 12% of the barrier) above CCSD(T) at 100 highest saddles whose O–O is over 1.7 Å, by up to 49, but on average level with it at 292 shorter ones. So a barrier with a long O–O is probably too high, and its choice between two mechanisms with unlike O–O lengths is unreliable.", "The products' complex is the lowest oxidised form that was found, which may lie further steps beyond the last saddle."], "members": [{"member": "SiF₃–SiH₃", "ωB97M-V": 63.0, "PBE0-D3(BJ)": 47.7, "r²SCAN-D4": 27.5, "LC-ωPBE-D3(BJ)": 80.8, "CCSD(T)": 65.4, "ωB97M-V in C-PCM": 73.1}, {"member": "SiF₃–AsH₂", "ωB97M-V": 72.9, "PBE0-D3(BJ)": 56.0, "r²SCAN-D4": 31.2, "LC-ωPBE-D3(BJ)": 85.0, "ωB97M-V in C-PCM": 75.8}, {"member": "SiF₃–SbH₂", "ωB97M-V": 60.1, "PBE0-D3(BJ)": 42.9, "r²SCAN-D4": 29.0, "LC-ωPBE-D3(BJ)": 75.6, "ωB97M-V in C-PCM": 61.1}], "agreement": {"margin": 4.0, "all methods": {"on_each_member's_sign": {"agree": 3, "disagree": 0}, "on_each_pair's_order": {"agree": 0, "disagree": 0, "too_close_to_tell": 3}}, "PBE0-D3(BJ) against ωB97M-V": {"on_each_member's_sign": {"agree": 3, "disagree": 0}, "on_each_pair's_order": {"agree": 2, "disagree": 0, "too_close_to_tell": 1}, "mean_difference": -16.5, "mean_absolute_difference_as_percent_of_the_mean_size": 25.2, "mean_absolute_difference_in_changes_between_members_as_percent_of_their_mean_size": 14.8}, "r²SCAN-D4 against ωB97M-V": {"on_each_member's_sign": {"agree": 3, "disagree": 0}, "on_each_pair's_order": {"agree": 0, "disagree": 0, "too_close_to_tell": 3}, "mean_difference": -36.1, "mean_absolute_difference_as_percent_of_the_mean_size": 55.3, "mean_absolute_difference_in_changes_between_members_as_percent_of_their_mean_size": 82.8}, "LC-ωPBE-D3(BJ) against ωB97M-V": {"on_each_member's_sign": {"agree": 3, "disagree": 0}, "on_each_pair's_order": {"agree": 2, "disagree": 0, "too_close_to_tell": 1}, "mean_difference": 15.1, "mean_absolute_difference_as_percent_of_the_mean_size": 23.2, "mean_absolute_difference_in_changes_between_members_as_percent_of_their_mean_size": 44.5}, "ωB97M-V in C-PCM against ωB97M-V": {"on_each_member's_sign": {"agree": 3, "disagree": 0}, "on_each_pair's_order": {"agree": 1, "disagree": 0, "too_close_to_tell": 2}, "mean_difference": 4.67, "mean_absolute_difference_as_percent_of_the_mean_size": 7.1, "mean_absolute_difference_in_changes_between_members_as_percent_of_their_mean_size": 71.1}}}, {"quantity": "the free energy of the whole reaction with the neutral reagent, between separate molecules with no explicit water at 25 °C, in kJ/mol", "methods_and_checks": ["Each cluster is a free molecule, whose name gives the bond that breaks after a dash, or as atoms 1 and 2 of its SMILES, and one step's rate isn't a film's etch rate. The functionals' values are def2-TZVPD single points by PySCF 2.15.1, in SMD water unless another continuum is named, on B3LYP-D4's structures, which a learned potential proposed, and with B3LYP-D4's vibrations. Any CCSD(T) is Psi4 1.11's DLPNO, with MP2's correction to the basis limit and ωB97M-V's solvation. The separate reactants are the cluster alone, and the etchant with its waters, each at 1 mol/L but for water, which is pure.", "Against eight measured equilibria, ωB97M-V's net reactions are 28 kJ/mol (109%) too favourable for the four in which HF replaces a borate's OH, and 6 (47%) off on average for the rest."], "members": [{"member": "SiF₃–SiH₃", "ωB97M-V": -533.8, "PBE0-D3(BJ)": -510.5, "r²SCAN-D4": -526.3, "LC-ωPBE-D3(BJ)": -523.2, "CCSD(T)": -548.0, "ωB97M-V in C-PCM": -536.7}, {"member": "SiF₃–AsH₂", "ωB97M-V": -390.3, "PBE0-D3(BJ)": -371.1, "r²SCAN-D4": -379.8, "LC-ωPBE-D3(BJ)": -383.4, "CCSD(T)": -398.0, "ωB97M-V in C-PCM": -385.3}, {"member": "SiF₃–SbH₂", "ωB97M-V": -432.7, "PBE0-D3(BJ)": -412.7, "r²SCAN-D4": -426.7, "LC-ωPBE-D3(BJ)": -428.0, "CCSD(T)": -445.4, "ωB97M-V in C-PCM": -426.8}], "agreement": {"margin": 4.0, "all methods": {"on_each_member's_sign": {"agree": 3, "disagree": 0}, "on_each_pair's_order": {"agree": 3, "disagree": 0}}, "PBE0-D3(BJ) against ωB97M-V": {"on_each_member's_sign": {"agree": 3, "disagree": 0}, "on_each_pair's_order": {"agree": 3, "disagree": 0}, "mean_difference": 20.8, "mean_absolute_difference_as_percent_of_the_mean_size": 4.6, "mean_absolute_difference_in_changes_between_members_as_percent_of_their_mean_size": 2.9}, "r²SCAN-D4 against ωB97M-V": {"on_each_member's_sign": {"agree": 3, "disagree": 0}, "on_each_pair's_order": {"agree": 3, "disagree": 0}, "mean_difference": 8.0, "mean_absolute_difference_as_percent_of_the_mean_size": 1.8, "mean_absolute_difference_in_changes_between_members_as_percent_of_their_mean_size": 3.1}, "LC-ωPBE-D3(BJ) against ωB97M-V": {"on_each_member's_sign": {"agree": 3, "disagree": 0}, "on_each_pair's_order": {"agree": 3, "disagree": 0}, "mean_difference": 7.4, "mean_absolute_difference_as_percent_of_the_mean_size": 1.6, "mean_absolute_difference_in_changes_between_members_as_percent_of_their_mean_size": 4.1}, "CCSD(T) against ωB97M-V": {"on_each_member's_sign": {"agree": 3, "disagree": 0}, "on_each_pair's_order": {"agree": 3, "disagree": 0}, "mean_difference": -11.5, "mean_absolute_difference_as_percent_of_the_mean_size": 2.6, "mean_absolute_difference_in_changes_between_members_as_percent_of_their_mean_size": 4.5}, "ωB97M-V in C-PCM against ωB97M-V": {"on_each_member's_sign": {"agree": 3, "disagree": 0}, "on_each_pair's_order": {"agree": 3, "disagree": 0}, "mean_difference": 2.67, "mean_absolute_difference_as_percent_of_the_mean_size": 1.0, "mean_absolute_difference_in_changes_between_members_as_percent_of_their_mean_size": 6.1}}}]}